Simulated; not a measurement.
{"formula": "Sr3PdIrO6", "space_group": "C2/c", "property": "electric field gradients and quadrupole couplings", "method": {"name": "r²SCAN", "program": "dft", "known_error": "These runs use the DFT code's usual PAW data, as the ground state did."}, "notes": ["The gradients are for atoms at rest. Vzz is the tensor's principal value of largest size. A coupling is the size of eQVzz/h, for the isotope's tabulated quadrupole moment Q (Stone, IAEA, INDC(NDS)-0833, 2021). A site's number counts its element's sites in the structure's order.", "Spin–orbit coupling is left out, which can move the gradients at and beside Ir. In our tests it moved some heavy elements' by next to nothing, and Bi's in Bi₂Se₃ by over half.", "The gradients are those of the magnetic state, whose order, uneven filling of the orbitals or slight distortion can give a site a gradient or an asymmetry that the structure's symmetry forbids. Where it makes a site's atoms differ, the largest is given. An NQR line leaves out the hyperfine field of that order, which would split it.", "The gradient at Ir depends on how its open d shell is filled, which spin–orbit coupling, left out here, can change. In our tests on four salts of Fe with nearly degenerate d orbitals, the splittings were mostly 1.6 to 3 times too large.", "The remaining notes are on the crystal's structure and ground state.", "The magnetic orders were compared without spin–orbit coupling, which is strong on Ir, and can change which is lowest.", "r²SCAN can choose the wrong magnetic order, or give one to a crystal that really has none."], "caution": "The crystal's structure or ground state is in some doubt; see the notes after the results.", "structure": {"cell": {"a": 9.442, "b": 9.793, "c": 6.757, "beta": 90.35}, "sites": [["Sr", "4e", 0, 0.5978, 0.25], ["Sr", "8f", 0.1843, 0.0763, 0.6249], ["Pd", "4e", 0, 0.1804, 0.25], ["Ir", "4c", 0.25, 0.25, 0], ["O", "8f", 0.0564, 0.1652, 0.9584], ["O", "8f", 0.153, 0.4269, 0.0658], ["O", "8f", 0.2163, 0.1801, 0.2812]], "relaxed_in": "r²SCAN", "starting_structure": "a guess, made by putting other elements into another crystal's structure, and relaxing or resizing it with learned potentials"}, "values": {"sites": {"Sr1": {"Vzz_1e21_V_per_m2": -6.18, "asymmetry": 0.41, "isotope": "87Sr", "quadrupole_coupling_size_MHz": 45.6, "highest_NQR_line_MHz": 7.49}, "Sr2": {"Vzz_1e21_V_per_m2": 4.99, "asymmetry": 0.32, "isotope": "87Sr", "quadrupole_coupling_size_MHz": 36.8, "highest_NQR_line_MHz": 6.09}, "Pd": {"Vzz_1e21_V_per_m2": null}, "Ir": {"Vzz_1e21_V_per_m2": -25.3, "asymmetry": 0.78, "Vzz_axis": "at 88° to its shortest bond (to O)", "isotope": "191Ir", "quadrupole_coupling_size_MHz": 500, "highest_NQR_line_MHz": 274}, "O1": {"Vzz_1e21_V_per_m2": -7.73, "asymmetry": 0.52, "isotope": "17O", "quadrupole_coupling_size_MHz": 4.79, "highest_NQR_line_MHz": 1.37}, "O2": {"Vzz_1e21_V_per_m2": 8.3, "asymmetry": 0.52, "isotope": "17O", "quadrupole_coupling_size_MHz": 5.14, "highest_NQR_line_MHz": 1.47}, "O3": {"Vzz_1e21_V_per_m2": -9.11, "asymmetry": 0.45, "isotope": "17O", "quadrupole_coupling_size_MHz": 5.64, "highest_NQR_line_MHz": 1.63}}}, "ground_state": {"method": "r²SCAN", "program": "dft", "energy_above_hull_meV_per_atom": 7, "magnetic_order": "antiferromagnetic"}, "notes_on_the_results": {"notes": ["In 10²¹ V/m², Vzz comes out as −13.2 (asymmetry 0.46) at Pd. That isn't given as a value, since it's what is left of large parts that cancel, on which our codes have disagreed.", "By Löwdin's projections in the DFT code, Ir's d orbitals hold 7.06 electrons, and dxy + dx²−y² − (dxz + dyz)/2 − dz² is −0.56, with z along the axis of Vzz. These counts move charge from anions to cations, so they compare only between sites with like neighbours, and to about 0.03 electron. A positive imbalance makes Vzz more positive, but uneven p orbitals, which aren't counted, often outweigh it.", "The gradient at Ir is less sure than the known error says.", "The remaining notes are on the crystal's structure and ground state.", "Without a U, the gap in r²SCAN of a compound with moments on an open d shell can be several times too narrow.", "We don't give the band gap with spin–orbit coupling, which is in doubt."]}, "run_times": {"this_property": ["r²SCAN single point with electric field gradients (22 atoms, 128 k-points, spin-polarised): 3.1 min on 4 vCPUs (Intel Xeon).", "r²SCAN single point (22 atoms, 128 k-points, spin-polarised): 79 s on 16 vCPUs (AMD EPYC).", "Together these used 34 vCPU-minutes."]}}